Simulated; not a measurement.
{"formula": "HfZn2Si", "space_group": "P4/mmm", "property": "relaxed structure and formation energy", "method": {"name": "r²SCAN", "program": "dft", "known_error": "On alloys and other crystals with few anions or none in our tests, it missed measured formation enthalpies by 0.05 eV per atom and volumes by 1.5% on average. Its competing phases and elements may have used any of our builds. Put on one zero, their energies agreed within 0.13 meV per atom in nine of ten, but about one magnetic run in fifty ended in another state."}, "notes": ["A learned potential took the relaxation's first steps, and DFT finished it. No distortion of lower symmetry was looked for, except any that an order of spins or orbitals brings, so the crystal may be unstable against one.", "The values with spin–orbit coupling rest on a further run, with no atom moved. All the others leave it out.", "The hull is built from a list of measured and predicted phases of these elements, in the same method. Most of those were relaxed by a learned potential and then loosely by DFT, which in a few left the potential's cell as it was.", "In our tests the cohesive energies of 22 transition metals missed by 0.4 eV per atom on average, and a compound carries its elements' errors in proportion.", "The states at the Fermi level are averaged over about 0.1 eV.", "The formation energy is relative to hcp Hf, hcp Zn and diamond Si.", "Our list of phases has no other structure of this formula, so none was compared."], "structure": {"cell": {"a": 3.877, "c": 4.097}, "sites": [["Hf", "1a", 0, 0, 0], ["Zn", "2e", 0, 0.5, 0.5], ["Si", "1c", 0.5, 0.5, 0]], "relaxed_in": "r²SCAN", "before_relaxation": {"source": "a calculated one from the Alexandria database", "space_group": "P4/mmm", "cell": {"a": 3.896, "c": 4.172}, "sites": [["Hf", "1a", 0, 0, 0], ["Zn", "2e", 0, 0.5, 0.5], ["Si", "1c", 0.5, 0.5, 0]]}}, "values": {"formation_energy_eV_per_atom": -0.321, "energy_above_hull_meV_per_atom": 107, "cohesive_energy_eV_per_atom": 3.81, "band_gap_eV": 0.0, "states_at_fermi_level_per_eV_per_atom": 0.28, "unenhanced_sommerfeld_coefficient_mJ_per_K2_per_mol_of_atoms": 0.66, "density_g_per_cm3": 9.1, "volume_Å3_per_atom": 15.39, "magnetic_order": "none", "formation_energy_with_spin_orbit_eV_per_atom": -0.32, "band_gap_with_spin_orbit_eV": 0.0, "states_at_fermi_level_with_spin_orbit_per_eV_per_atom": 0.28, "dimensions_of_bonding": 3, "is_polar": false, "nearest_neighbours_Å": {"Hf–Si": 2.74, "Zn–Zn": 2.74}, "neighbours": {"Hf": "4 Si at 2.74 Å and 8 Zn at 2.82 Å [cuboctahedron]", "Zn": "4 Zn at 2.74 Å, 4 Hf at 2.82 Å and 4 Si at 2.82 Å [cuboctahedron]", "Si": "4 Hf at 2.74 Å and 8 Zn at 2.82 Å [cuboctahedron]"}, "shortest_distances_of_other_pairs_Å": {"Hf–Hf": 3.88, "Si–Si": 3.88}, "lowest_mixture_of_other_formulas": [{"formula": "HfSi", "space_group": "Pnma", "share_of_atoms": 0.5, "formation_energy_eV_per_atom": -0.857, "structure_is_from": "the Materials Project"}, {"formula": "Zn", "share_of_atoms": 0.5}], "energy_above_that_mixture_meV_per_atom": 107}, "notes_on_the_results": {"notes": ["No lower state came from starting with parallel spins."]}, "run_times": {"relaxation_and_ground_state": ["The learned potential PET-MAD, first guess at the structure, which DFT may not use (4 atoms): 13 s on 4 vCPUs (AMD EPYC).", "r²SCAN single point, 4 runs (4 atoms): from 8 s (150 k-points, spin-polarised) to 11 s (500 k-points, spin-polarised, light settings) on 4 vCPUs (Intel Xeon), summing to 36 s.", "r²SCAN relaxation (4 atoms, 588 k-points, 6 steps): 14 s on 4 vCPUs (Intel Xeon).", "r²SCAN relaxation (4 atoms, 3,380 k-points, 4 steps): 12 s on 16 vCPUs (Intel Xeon).", "r²SCAN single point with band energies (4 atoms, 686 k-points, bands at 307 k-points): 21 s on 4 vCPUs (Intel Xeon).", "r²SCAN single point with density of states (4 atoms, 2,662 k-points): 22 s on 4 vCPUs (Intel Xeon).", "r²SCAN+SOC single point with density of states (4 atoms, 2,662 k-points): 20 s on 16 vCPUs (Intel Xeon).", "Together these used 16 vCPU-minutes."]}}